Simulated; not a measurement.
{"formula": "NaAg(NO2)2", "space_group": "Fdd2", "property": "Pockels effect", "method": {"name": "r²SCAN perturbation theory for χ⁽²⁾, the Raman tensors, the Born charges and the vibrations at Γ, in a clamped cell at 0 K and at low optical frequency", "program": "The DFT code, with our own scripts for combining those by Veithen, Gonze and Ghosez's formula", "known_error": "In our tests on ten bulk crystals with gaps over 1.5 eV in r²SCAN, a main entry was typically 16% from the measured one and 0.6 to 1.3 times it, but three or four times off against films of AlN and GaN, and other entries were rougher."}, "notes": ["r is in Voigt's notation, with x, y and z along a, b and c. Symmetry gives the entries that aren't listed, and all change sign in the inverted crystal.", "Each largest value is over all polarisations of the light and directions of the field. The field's sense, which isn't given, is the one that makes r positive, and its parts' signs follow that.", "A field E changes the refractive index n by −n³rE/2.", "The remaining notes are on the crystal's structure and ground state.", "r²SCAN puts Cu's and Ag's filled d levels too high, so such a compound's gap is typically 0.8 to 1.5 eV too narrow, and can close."], "structure": {"cell": {"a": 7.506, "b": 11.03, "c": 10.603}, "sites": [["Na", "8a", 0, 0, 0], ["Ag", "8a", 0, 0, 0.4864], ["N", "8a", 0, 0, 0.2782], ["N", "8a", 0, 0, 0.7559], ["O", "16b", 0.0383, 0.4084, 0.1913], ["O", "16b", 0.0303, 0.0939, 0.2156]], "relaxed_in": "r²SCAN", "starting_structure": "a measured one from the Crystallography Open Database"}, "values": {"largest_r_pm_per_V": 5.73, "largest_n3r_pm_per_V": 35.0, "largest_n3r_over_the_permittivity_along_the_field_pm_per_V": 8.35, "of_the_largest_r": {"light_polarised": "along b", "field": "along c", "electrons_part_pm_per_V": 2.9, "ions_part_pm_per_V": 2.82, "clamped_permittivity_along_the_field": 4.19, "vibrations_that_give_most": [{"frequency_cm-1": 117, "part_pm_per_V": 2.48, "kinetic_energy": "92% on O"}, {"frequency_cm-1": 176, "part_pm_per_V": -1.31, "kinetic_energy": "71% on Na and 21% on Ag"}, {"frequency_cm-1": 244, "part_pm_per_V": 1.25, "kinetic_energy": "43% on O, 29% on Ag, 15% on N and 13% on Na"}]}, "r_pm_per_V": {"r23": 5.73, "r13": 2.81, "r42": 1.97, "r33": -1.09, "r51": 0.25}, "electrons_parts_pm_per_V": {"r23": 2.9, "r13": 1.93, "r42": 3.39, "r33": -0.79, "r51": 1.52}, "ions_parts_pm_per_V": {"r23": 2.82, "r13": 0.89, "r42": -1.42, "r33": -0.3, "r51": -1.27}, "refractive_indices_for_light_polarised": {"along a": 1.502, "along b": 1.828, "along c": 1.692}}, "ground_state": {"method": "r²SCAN", "program": "dft", "energy_above_hull_meV_per_atom": 143, "magnetic_order": "none"}, "notes_on_the_results": {"notes": ["The electrons' response keeps r²SCAN's own gap, which is about 2.4 eV on its k-mesh, though a mesh can miss the band edges. The cell is clamped, as above its acoustic resonances, so the part that a piezoelectric strain adds is left out.", "The product n³r is largest for about the same light and field as r.", "The ratio of n³r to the clamped permittivity along the field is largest for about the same light and field as r."]}, "run_times": {"this_property": ["r²SCAN DFPT Raman tensors and χ⁽²⁾ with their ground state (16 atoms, 4×4×4 k-mesh, further k-points of its own for the field's response): 54 s on 16 vCPUs (Intel Xeon).", "r²SCAN DFPT Γ-point phonons, permittivity and Born charges with their ground state (16 atoms, 72 k-points, further k-points of its own for the field's response): 53 s on 16 vCPUs (Intel Xeon).", "Together these used 29 vCPU-minutes."]}}